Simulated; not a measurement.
{"material": "amorphous SiO₂/largely crystalline HfO₂ with an oxide layer of 75% Mg and 25% Sc", "family": "dipole layers between amorphous silica and largely crystalline hafnia", "design": {"dopant": "Mg", "codopant": "Sc", "share": 25}, "added_cations_1e14_per_cm2": {"Mg": 5.44, "Sc": 1.81}, "method": "Learned potentials made this structure. NEP89 quenched the two films, and PET-MAD relaxed them, and then, with every mass set to 25 u, melted the middle of the stack at 5000 K, held it at 3200 K for 4.5 ps, cooled it to 1400 K in 9 ps and then to 100 K, and relaxed it. r²SCAN at 500 eV (PAW, Γ point, dipole correction) then relaxed it for up to 12 steps, towards 0.12 eV/Å. Atoms tagged 0 stayed where the potentials put them, and those tagged 2 moved as one body. The undoped stacks' and crystalline oxides' values were calculated beforehand in the DFT code, with the same PAW files. A threshold shift is the vacuum step of a blank, which is the same stack with a layer of HfO₂, less this stack's.", "check_against_measurements": "This method missed its check: for six elements, differences between mean shifts were 0.32 V off, where 0.25 was allowed and predicting no change gives 0.44. That supports a large change's direction, and not its size. The other quantities are unchecked. Measured with Sc alone, in other stacks: −0.05 V for a whole film of its oxide, with fixed charge taken out (Adachi et al., ECS Transactions 11(4), 157, 2007).", "limits": "There is no silicon channel, gate metal or fixed charge, and the layer was put at the interface by hand. The potentials have no explicit long-range electrostatics. PET-MAD's energies favour large dipoles more than r²SCAN's do, so it probably exaggerates differences between layers. The slab's free faces can set its gap. The melt's height is fixed by an assumed volume for each oxide, which the added thickness mostly repeats.", "note": "This is one small glass. Its step scatters from glass to glass by 0.6 to 1.2 V, depending on the layer, so only the mean of many is a prediction. A state's shares are as the DFT code divides it among the atoms, and another division would give other shares.", "zero_of_the_shifts": "The blank only adds HfO₂ to HfO₂, which should shift nothing, yet its vacuum step lies 0.26 ± 0.05 V from that of the stack with no layer, for an unknown cause. So the zero of these shifts is unsure by about that much, and those from the blank were mostly more negative than the measured ones.", "threshold_shift_of_all_cells_V": {"mean": -0.385, "standard_error": 0.079, "cells": 128, "mean_from_the_stack_with_no_layer": -0.121}, "r2SCAN": {"vacuum_step_hafnia_less_silica_eV": -1.388, "slab_gap_eV": 4.013, "highest_filled_state_shares": {"O": 0.93, "Si": 0.01, "Hf": 0.05, "Sc": 0.0, "Mg": 0.01}, "lowest_empty_state_shares": {"O": 0.44, "Si": 0.01, "Hf": 0.5, "Sc": 0.03, "Mg": 0.01}, "threshold_shift_V": 0.297, "largest_force_left_eV_per_angstrom": 6.326, "dopants": {"Mg": {"effective_coordination_number": 3.96, "oxygen_bond_angstrom": 1.998, "share_of_its_oxygens_on_Si": 0.53, "share_of_its_oxygens_on_Hf": 0.74}, "Sc": {"effective_coordination_number": 4.05, "oxygen_bond_angstrom": 2.063, "share_of_its_oxygens_on_Si": 0.38, "share_of_its_oxygens_on_Hf": 0.5}}, "Si_O_Si_bridges": 41, "oxygens_on_one_Si": 14, "O_O_bonds": 0}, "structure_from_the_learned_potentials": {"cell_angstrom": [10.5, 10.5, 28.0], "elements": "O O O Si O O Si Si O O O O O O Si O O Si Si O O O Si O O Si Si Si Si O O O Si Si O O O O O O O O O Si O Si O O O O O O Si Si Si O Si O Si O Si O O Si O Si Si O O O O O O O Hf Hf O O O Hf O O O Hf O Hf Hf O O O O Hf O Hf O O Hf O Hf O Hf O O Hf O Hf O O O O O O Hf O O O O Hf Hf Hf O O O O O Hf O Hf O O O Hf Hf Hf O O Hf O Hf O O O O O O Sc O O O O O Mg O Mg Mg Mg O O Mg Sc Mg", "tags": "01010100010011000111100111110000001010000111001100110011100000001111001121211112211112222111111121111222212212222111221122211112121121122122112111111111111111111", "positions_angstrom": [[1.491, 1.993, 8.642], [3.752, 2.246, 10.173], [9.067, 2.102, 5.136], [4.986, 6.965, 17.054], [9.126, 8.83, 7.293], [2.067, 4.203, 10.022], [10.117, 4.784, 8.017], [3.852, 3.66, 6.305], [1.049, 8.034, 7.36], [4.026, 8.595, 10.403], [8.272, 7.332, 5.293], [5.706, 0.946, 7.863], [7.568, 1.902, 9.733], [0.277, 10.196, 8.572], [5.2, 6.271, 6.919], [8.322, 10.027, 5.098], [3.523, 3.583, 7.865], [0.899, 0.802, 9.524], [4.254, 4.527, 13.553], [5.925, 7.558, 15.84], [6.062, 8.11, 13.246], [2.605, 4.09, 5.392], [10.39, 8.672, 8.296], [1.714, 8.381, 11.663], [7.797, 7.939, 11.166], [8.657, 1.632, 10.906], [6.906, 8.152, 14.607], [0.692, 4.434, 10.83], [1.323, 4.971, 5.767], [8.034, 4.657, 5.489], [4.728, 7.453, 5.913], [4.507, 6.543, 8.367], [7.152, 0.854, 8.614], [3.943, 8.838, 6.209], [2.233, 7.061, 9.473], [4.949, 4.838, 6.215], [10.053, 4.534, 9.613], [9.481, 3.463, 7.313], [6.614, 1.457, 5.417], [8.233, 0.871, 7.395], [0.058, 4.29, 5.027], [7.16, 9.855, 9.347], [3.041, 5.094, 14.529], [3.594, 7.776, 8.976], [1.112, 4.947, 7.395], [1.286, 8.006, 5.748], [8.264, 0.139, 11.599], [2.05, 0.116, 10.456], [4.82, 10.1, 5.782], [6.773, 6.34, 7.18], [10.158, 1.358, 10.414], [10.306, 7.933, 9.742], [9.26, 3.594, 5.696], [5.319, 1.043, 6.272], [2.775, 2.988, 9.173], [0.588, 6.012, 11.371], [2.871, 9.491, 11.34], [9.29, 6.03, 7.378], [9.034, 8.709, 5.669], [0.013, 8.662, 5.019], [8.076, 6.075, 6.296], [2.578, 8.879, 5.359], [1.52, 6.485, 5.27], [8.101, 0.973, 5.772], [8.3, 7.335, 14.364], [1.099, 7.328, 10.596], [7.749, 9.409, 10.752], [0.569, 3.407, 12.056], [3.565, 8.89, 7.788], [4.25, 2.17, 5.876], [3.454, 10.372, 12.554], [8.48, 2.753, 11.971], [6.873, 5.432, 22.274], [9.635, 4.398, 18.126], [4.161, 5.669, 22.374], [6.258, 9.544, 17.218], [4.284, 5.461, 12.261], [0.911, 5.916, 16.394], [3.616, 3.082, 16.723], [4.277, 1.766, 22.414], [8.185, 0.317, 22.416], [0.46, 3.794, 15.02], [7.494, 4.049, 19.191], [9.272, 8.918, 18.607], [8.084, 5.371, 16.318], [6.942, 7.359, 21.588], [1.378, 3.625, 20.805], [5.239, 7.382, 22.807], [10.458, 3.549, 22.393], [9.93, 1.012, 14.712], [9.004, 10.174, 17.061], [9.796, 2.842, 13.686], [0.038, 1.953, 17.42], [0.417, 0.383, 16.414], [8.315, 1.384, 19.984], [7.909, 2.724, 14.415], [9.535, 9.139, 22.209], [1.835, 7.194, 19.103], [0.747, 5.547, 18.289], [4.615, 8.398, 17.819], [8.811, 2.531, 18.331], [8.001, 8.117, 22.981], [8.288, 6.242, 20.443], [9.151, 5.168, 21.968], [5.668, 2.015, 20.981], [2.383, 3.132, 15.231], [2.691, 2.175, 21.332], [4.871, 5.456, 20.559], [1.967, 9.26, 16.364], [2.306, 5.081, 21.811], [2.955, 0.058, 22.573], [8.46, 9.072, 20.499], [6.363, 3.937, 20.826], [4.753, 0.221, 16.309], [3.146, 9.363, 20.305], [0.109, 5.266, 20.405], [10.234, 6.828, 22.454], [4.15, 8.996, 22.043], [9.722, 5.838, 15.119], [4.475, 1.636, 17.965], [4.608, 3.716, 22.888], [5.469, 0.076, 22.534], [7.996, 3.356, 21.872], [5.702, 4.336, 14.257], [9.736, 7.044, 18.223], [7.944, 5.869, 18.292], [2.148, 4.303, 19.015], [9.362, 1.861, 21.751], [3.433, 8.235, 14.377], [0.183, 0.411, 22.361], [7.102, 9.667, 15.244], [2.269, 6.897, 15.122], [6.805, 0.176, 20.908], [2.59, 9.056, 18.36], [9.097, 4.88, 13.5], [2.854, 7.409, 22.269], [1.664, 0.279, 20.84], [4.995, 3.181, 19.011], [1.27, 6.886, 21.062], [5.775, 8.83, 20.64], [0.654, 9.775, 18.644], [0.331, 1.918, 20.264], [0.812, 8.855, 21.177], [6.059, 0.33, 18.703], [2.045, 1.167, 15.188], [5.64, 6.824, 11.822], [3.532, 6.329, 16.822], [3.561, 2.984, 13.455], [7.428, 8.091, 18.079], [5.806, 5.856, 17.892], [0.532, 7.019, 14.178], [4.061, 4.756, 18.499], [2.895, 0.641, 18.606], [8.06, 0.96, 15.42], [7.25, 4.02, 12.969], [6.952, 3.79, 15.779], [7.026, 5.581, 11.867], [7.467, 2.216, 16.939], [8.606, 6.558, 12.453], [3.376, 10.07, 14.928], [3.343, 1.776, 11.931]]}, "structure_after_r2SCAN": {"cell_angstrom": [10.5, 10.5, 28.0], "elements": "O O O Si O O Si Si O O O O O O Si O O Si Si O O O Si O O Si Si Si Si O O O Si Si O O O O O O O O O Si O Si O O O O O O Si Si Si O Si O Si O Si O O Si O Si Si O O O O O O O Hf Hf O O O Hf O O O Hf O Hf Hf O O O O Hf O Hf O O Hf O Hf O Hf O O Hf O Hf O O O O O O Hf O O O O Hf Hf Hf O O O O O Hf O Hf O O O Hf Hf Hf O O Hf O Hf O O O O O O Sc O O O O O Mg O Mg Mg Mg O O Mg Sc Mg", "tags": "01010100010011000111100111110000001010000111001100110011100000001111001121211112211112222111111121111222212212222111221122211112121121122122112111111111111111111", "positions_angstrom": [[1.491, 1.993, 8.642], [3.844, 2.359, 10.159], [9.067, 2.102, 5.136], [5.164, 7.693, 16.472], [9.126, 8.83, 7.293], [2.135, 4.228, 9.943], [10.117, 4.784, 8.017], [3.852, 3.66, 6.305], [1.049, 8.034, 7.36], [3.975, 8.762, 10.408], [8.272, 7.332, 5.293], [5.706, 0.946, 7.863], [7.46, 2.196, 9.458], [0.211, 10.188, 8.666], [5.2, 6.271, 6.919], [8.322, 10.027, 5.098], [3.523, 3.583, 7.865], [0.706, 0.93, 9.532], [4.13, 5.005, 13.257], [6.0, 8.257, 15.146], [6.705, 9.503, 12.547], [2.605, 4.09, 5.392], [10.39, 8.672, 8.296], [1.7, 8.535, 11.58], [8.74, 8.992, 11.49], [8.456, 2.133, 10.708], [7.18, 9.033, 14.166], [0.79, 4.541, 10.735], [1.323, 4.971, 5.767], [8.034, 4.657, 5.489], [4.728, 7.453, 5.913], [4.507, 6.543, 8.367], [7.152, 0.854, 8.614], [3.943, 8.838, 6.209], [2.314, 7.092, 9.509], [4.949, 4.838, 6.215], [10.099, 4.621, 9.607], [9.481, 3.463, 7.313], [6.614, 1.457, 5.417], [8.233, 0.871, 7.395], [0.058, 4.29, 5.027], [7.211, 10.167, 9.77], [2.933, 5.545, 14.266], [3.622, 7.789, 8.961], [1.112, 4.947, 7.395], [1.286, 8.006, 5.748], [7.936, 1.026, 11.822], [1.851, 0.39, 10.588], [4.82, 10.1, 5.782], [6.773, 6.34, 7.18], [9.938, 1.566, 10.306], [10.345, 7.757, 9.626], [9.26, 3.594, 5.696], [5.319, 1.043, 6.272], [2.791, 2.959, 9.134], [0.792, 6.05, 11.375], [2.768, 9.725, 11.284], [9.29, 6.03, 7.378], [9.034, 8.709, 5.669], [0.013, 8.662, 5.019], [8.076, 6.075, 6.296], [2.578, 8.879, 5.359], [1.52, 6.485, 5.27], [8.101, 0.973, 5.772], [8.432, 8.068, 14.084], [1.133, 7.394, 10.559], [7.648, 9.983, 11.389], [0.682, 3.442, 11.924], [3.565, 8.89, 7.788], [4.25, 2.17, 5.876], [3.462, 10.692, 12.392], [8.469, 3.544, 11.458], [7.085, 6.179, 21.823], [9.811, 4.985, 17.748], [4.373, 6.416, 21.923], [6.46, 10.351, 16.911], [4.009, 5.942, 11.97], [1.101, 6.326, 15.958], [3.367, 3.546, 16.324], [4.49, 2.514, 21.962], [8.397, 1.065, 21.965], [0.279, 4.363, 14.607], [7.581, 4.758, 18.683], [9.365, 9.523, 18.138], [8.188, 5.928, 15.883], [7.155, 8.107, 21.136], [1.591, 4.372, 20.354], [5.452, 8.129, 22.356], [10.671, 4.297, 21.942], [9.845, 1.623, 14.354], [8.833, 10.93, 16.848], [9.642, 3.414, 13.261], [0.216, 2.516, 16.841], [0.453, 0.894, 15.909], [8.52, 2.129, 19.534], [7.733, 3.381, 13.894], [9.748, 9.887, 21.758], [1.984, 7.886, 18.62], [0.867, 6.218, 17.845], [4.811, 9.069, 17.334], [8.971, 3.163, 17.813], [8.214, 8.865, 22.529], [8.5, 6.99, 19.992], [9.363, 5.916, 21.516], [5.88, 2.763, 20.529], [2.192, 3.587, 14.831], [2.904, 2.923, 20.88], [5.084, 6.204, 20.108], [2.231, 9.518, 15.764], [2.519, 5.829, 21.36], [3.168, 0.806, 22.122], [8.672, 9.82, 20.047], [6.575, 4.685, 20.374], [4.815, 0.806, 15.947], [3.338, 9.997, 19.852], [0.307, 6.018, 19.965], [10.446, 7.576, 22.002], [4.363, 9.743, 21.592], [9.874, 6.36, 14.699], [4.447, 2.31, 17.529], [4.82, 4.464, 22.437], [5.681, 0.824, 22.082], [8.208, 4.104, 21.421], [5.615, 5.028, 13.88], [9.837, 7.66, 17.587], [8.041, 6.533, 17.784], [2.35, 5.059, 18.596], [9.575, 2.608, 21.299], [3.776, 8.544, 13.678], [0.396, 1.159, 21.91], [7.199, 10.469, 14.908], [2.369, 7.547, 14.748], [7.017, 0.924, 20.456], [2.782, 9.666, 17.89], [9.045, 5.555, 13.061], [3.066, 8.157, 21.818], [1.877, 1.027, 20.389], [5.031, 3.86, 18.47], [1.483, 7.634, 20.611], [5.988, 9.578, 20.189], [0.75, 10.264, 17.813], [0.55, 2.644, 19.804], [1.025, 9.603, 20.725], [6.127, 1.118, 18.351], [2.069, 1.522, 14.764], [5.107, 7.628, 12.028], [3.693, 7.051, 16.355], [3.53, 3.43, 13.196], [7.524, 8.728, 17.64], [5.954, 6.555, 17.31], [0.604, 7.682, 13.888], [4.261, 5.57, 18.154], [2.888, 1.268, 18.277], [7.966, 1.748, 14.926], [7.183, 4.808, 12.464], [6.912, 4.472, 15.311], [6.705, 6.666, 11.752], [7.564, 2.943, 16.472], [8.538, 7.336, 12.178], [3.536, 10.443, 14.493], [3.064, 2.06, 11.816]]}, "run_times": ["melt and quench of 2 cells with the learned potential PET-MAD, 64 runs (161 atoms): 1,972 to 5,791 s each on 4 vCPUs (AMD EPYC, Intel Xeon).", "r²SCAN relaxation, 128 runs (161 atoms): 85 to 767 s each on 16 vCPUs (AMD EPYC, Intel Xeon).", "HSE06 single point, 4 runs (161 atoms): 411 to 1,130 s each on 16 vCPUs (AMD EPYC, Intel Xeon)."]}